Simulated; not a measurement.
{"formula": "Sn4As3", "space_group": "R-3m", "property": "relaxed structure and ground state", "method": {"name": "rVV10", "program": "VASP 6.6.1", "in_general": "The crystal is relaxed with density functional theory in VASP, a plane-wave PAW code, using rVV10, a nonlocal van der Waals functional, with spin. DFT starts from a learned potential's guess (PET-MAD or PET-OMat) where that lies near the starting structure, and from the starting structure too where the guess goes far. A few collinear magnetic orders are tried wherever a moment survives, and the relaxation keeps the starting symmetry unless such an order lowers it. All this is at 0 K, for perfectly ordered crystals, without zero-point energy, spin–orbit coupling or a Hubbard U. VASP gives the energies, forces and stresses, and our own optimiser moves the atoms and the cell, with the stress corrected for the finite cutoff."}, "structure": {"cell": {"a": 4.197, "c": 37.338}, "sites": [["Sn", "6c", 0, 0, 0.1348], ["Sn", "6c", 0, 0, 0.2894], ["As", "3a", 0, 0, 0], ["As", "6c", 0, 0, 0.43]], "relaxed_in": "rVV10", "starting_structure": "a calculated one from the Materials Project", "before_relaxation": {"space_group": "R-3m", "cell": {"a": 4.113, "c": 36.492}, "sites": [["Sn", "6c", 0, 0, 0.1352], ["Sn", "6c", 0, 0, 0.2891], ["As", "3a", 0, 0, 0], ["As", "6c", 0, 0, 0.43]]}}, "values": {"volume_Å3_per_atom": 27.13, "density_g_per_cm3": 6.12, "formation_energy_eV_per_atom": -0.084, "band_gap_eV": 0.0, "magnetic_order": "none"}, "measured": ["Measured at an unlisted temperature: a = 4.083 Å and c = 36.002 Å (Philosophical Magazine, Serie 7 20, 913, 1935; COD 1010003). Cells that old were often given in kX units, and so may be 0.2% too short. The relaxed volume is 9.6% larger. Only the cell is compared, since that entry's coordinates are uncertain."], "notes_on_the_results": {"notes": ["Relaxed Sn₄As₃: space group R-3m, 7 atoms in the primitive cell, 27.13 Å³ per atom, 6.12 g/cm³", "Neighbours: Sn1 has 3 As at 2.81 Å and 3 Sn at 3.39 Å. Sn2 has 6 As (3 at 2.93 and 3 at 3.12 Å) [SnAs₆ octahedron, angles 84 to 92°]. As1 has 6 Sn at 2.93 Å. As2 has 6 Sn (3 at 2.81 and 3 at 3.12 Å).", "The strongest bonds, judged by their lengths, form layers, and the shortest contact between those is Sn–Sn at 3.39 Å.", "Formation energy: −0.084 eV per atom, from grey Sn (space group Fd-3m) and grey As (space group R-3m).", "Magnetism: no moments survive from a start with parallel spins.", "Band gap (rVV10): none, so it is a metal. The density of states at the Fermi level, averaged over about 0.1 eV, is 0.30 per eV per atom."]}, "run_times": {"this_calculation": ["The learned potential PET-MAD, first guess at the structure, which DFT may not use (7 atoms): 8 s on 4 vCPUs (AMD EPYC).", "VASP, rVV10 single point (7 atoms, 49 k-points, spin-polarised, light settings): 44 s on 16 vCPUs (AMD EPYC).", "The learned potential PET-OMat, finite-difference Hessian to precondition DFT's relaxation, 2 runs (7 atoms): 10 to 12 s each on 4 vCPUs (AMD EPYC).", "VASP, rVV10 relaxation, 2 runs (7 atoms, 6 steps): 4.6 min (98 k-points) and 10 min (338 k-points) on 16 vCPUs (AMD EPYC).", "VASP, rVV10 single point with band energies (7 atoms, 338 k-points, bands at 88 k-points): 2.4 min on 16 vCPUs (AMD EPYC).", "Together these used 4.8 vCPU-hours."]}}